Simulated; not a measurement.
{"formula": "BiScO3", "space_group": "R3c", "property": "point defect", "of": {"defect": "Mg on Sc's site"}, "method": {"name": "DD-RSH-CAM supercell at one k-point, with the atoms held where r²SCAN left them after a search in PBEsol, and corrected for its size", "program": "VASP 6.6.1, with our DFT code for the band gap and the permittivities, and pydefect 0.10.1 for the correction", "known_error": "Four deep acceptors' levels were 0.4 to 1.2 eV deeper than measured."}, "notes": ["Charges from +1 to −1 were calculated, in a supercell of 60 atoms whose images lie 10.0 Å apart. There, at one mean-value k-point, away from Γ, VASP relaxed ten defect structures with PBEsol, and then, with r²SCAN, the best at each charge that the defect held. A relaxation stops, often at its first step in the second functional, once it is predicted to gain under 4 meV more in the first or 8 meV in the second, and that gain is counted. One that runs out of steps may have up to 50 meV left. The size correction (after Kumagai and Oba) uses a static permittivity of 26 to 40 by axis.", "This Mg has no valence electron left to give once the defect's charge is −1, so at +1 the further holes are on the host's atoms. Only the nearest neighbours are listed, so longer bonds may be left out.", "In our tests on nine oxides of Zn, Cd or main-group metals, DD-RSH-CAM's gap was always wider than the measured one, by 0.7 eV on average. So this gap may be too wide, and levels may lie nearer one edge or both than is given.", "The remaining notes are on the crystal's structure and ground state.", "With spin–orbit coupling a gap in r²SCAN is usually too narrow, so it needn't be nearer the real one than the gap without."], "caution": "Some of these results are doubtful; see the notes after them.", "structure": {"cell": {"a": 5.756, "c": 14.423}, "sites": [["Bi", "6a", 0, 0, 0], ["Sc", "6a", 0, 0, 0.2148], ["O", "18b", 0.1013, 0.359, 0.2772]], "relaxed_in": "r²SCAN", "starting_structure": "a calculated one from the Materials Project"}, "values": {"host_band_gap_eV": 4.88, "stable_charges": null, "transition_levels": [{"charges": "+1/-1", "above_valence_band_eV": null, "below_conduction_band_eV": null}]}, "ground_state": {"method": "r²SCAN", "program": "our DFT code", "energy_above_hull_meV_per_atom": 27, "magnetic_order": "none"}, "notes_on_the_results": {"notes": ["VASP then ran DD-RSH-CAM on two of the defect's structures and on the perfect cell, with the atoms held. Those are the states that were stable in r²SCAN or might become so, and the hybrid hasn't tested any other charge. The valence-band top is the perfect cell's highest level, moved by r²SCAN's step from its k-point to the true top, and the gap of 4.9 eV is DD-RSH-CAM's by our DFT code. These values leave out spin–orbit coupling, which narrows the ground state's gap by 0.46 eV. DD-RSH-CAM's share of exact exchange falls from 100% at short range to 18% at long range, which is the inverse of the crystal's electronic permittivity, and is half way between at 0.3 Å.", "As the Fermi level rises through the gap, the defect's charge seems to go from +1 to −1. (+1/−1) isn't settled: at a charge of 0, the search for a trapped hole found only one that has at most a quarter of its orbital on any one atom, and whose depth this method can't give. Such a carrier can still be a small polaron that one atom shares with its neighbours. By r²SCAN or r²SCAN+rVV10, with the self-interaction taken out, most that we examined had over two thirds of their orbital on seven atoms. Whatever that state's energy, the charges +1 and −1 cross 1.00 eV above the valence-band top and 3.87 eV below the conduction-band bottom, so the acceptor level is at least that deep. The charge of +1 may not be stable at all, since the state at a charge of 0 may lie lower.", "Counting from the valence-band top, the study from r²SCAN's energies, in HSE06's gap of 4.3 eV, has (+1/−1) unsettled at 0.28 eV.", "At a charge of −1, it has 6 O at 2.06 to 2.20 Å, where Sc had 6 O at 2.05 to 2.19 Å. At a charge of +1, it has 6 O at 1.95 to 2.31 Å, where Sc had 6 O at 2.05 to 2.19 Å, and lies 0.4 Å off the site, and one O atom has moved 1.5 Å off its site, and two O have formed a bond of 1.49 Å.", "At a charge of +1, DD-RSH-CAM leaves a force of 1.3 eV/Å, net of any in the perfect cell, on an atom, so that state might gain up to some tenths of an eV by relaxing.", "Another form of this crystal is 2 meV per atom lower, so this one may be unstable to a distortion that this supercell can't hold.", "The remaining notes are on the crystal's structure and ground state.", "Without spin–orbit coupling, a wide gap in r²SCAN of an oxide of Bi is typically within about 10% of the measured edge of absorption."]}, "run_times": {"this_property": ["Our DFT code, r²SCAN DFPT permittivity and Born charges with their ground state (10 atoms, 4×4×4 k-mesh, further k-points of its own for the field's response): 18 s on 4 vCPUs (AMD EPYC).", "Our DFT code, RPA@r²SCAN dielectric matrix at one q-point with its ground state (10 atoms, 4 k-points, 1,238 empty bands, 150 eV screening cutoff): 11 s on 16 vCPUs (AMD EPYC).", "Our DFT code, DD-RSH-CAM single point (10 atoms, 50 k-points): 22 s on 16 vCPUs (Intel Xeon).", "Our DFT code, DD-RSH-CAM's screened stand-in single point with band energies (10 atoms, 50 k-points, bands at 4 k-points): 36 s on 16 vCPUs (Intel Xeon).", "Our DFT code, r²SCAN single point (10 atoms, 4×4×4 k-mesh): 10 s on 4 vCPUs (Intel Xeon).", "Our DFT code, HSE06 single point with band energies (10 atoms, 50 k-points, bands at 4 k-points): 23 s on 16 vCPUs (AMD EPYC).", "Our DFT code, r²SCAN single point with band energies (10 atoms, 5×5×5 k-mesh, bands at 4 k-points): 6 s on 4 vCPUs (AMD EPYC 9R45).", "Our DFT code, r²SCAN DFPT Γ-point phonons, permittivity and Born charges with their ground state (10 atoms, 4×4×4 k-mesh, further k-points of its own for the field's response): 18 s on 16 vCPUs (AMD EPYC).", "pydefect, finite-size charge corrections, 16 runs: 2 to 4 s each on 4 vCPUs, summing to 39 s.", "Its runs, timed or not, include those on the perfect crystal, and the semilocal search for the defect's structures."]}}